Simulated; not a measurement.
{"formula": "NaUZrSe4", "space_group": "Imma", "property": "electric field gradients and quadrupole couplings", "method": {"name": "r²SCAN+rVV10", "program": "dft", "known_error": "In our tests on 74 crystals, none a known magnet or with a U, 83 quadrupole couplings lay typically 10% from the measured ones, but small ones can be far off, and in four salts with nearly degenerate d orbitals Fe's Mössbauer splittings were mostly 1.6 to 3 times too large."}, "notes": ["The gradients are for atoms at rest. Vzz is the tensor's principal value of largest size. A coupling is the size of eQVzz/h, for the isotope's tabulated quadrupole moment Q (Stone, IAEA, INDC(NDS)-0833, 2021). A site's number counts its element's sites in the structure's order.", "Spin–orbit coupling is left out, which can move the gradients at and beside U. In our tests it moved some heavy elements' by next to nothing, and Bi's in Bi₂Se₃ by over half.", "The remaining notes are on the crystal's structure and ground state.", "A partly filled 5f shell has several states in r²SCAN, and a calculation can end in one that is up to 0.1 eV per atom above the lowest, with another gap and another ranking of the magnetic orders.", "The ground state's moments on uranium are the spins alone, without the orbital moments that spin–orbit coupling brings. The real moments on uranium, and their order, may be quite different, or they may vanish.", "r²SCAN puts the filled 5f levels of uranium too high and the empty ones too low, which can close a gap, and then makes its magnetic order unreliable.", "r²SCAN+rVV10 can give a metal moments that are too large, or that the real one lacks, and can choose the wrong order."], "caution": "Some of these results are doubtful; see the notes after them.", "values": {"sites": {"Na": {"Vzz_1e21_V_per_m2": -0.41, "asymmetry": 0.68, "Vzz_axis": "along b", "isotope": "23Na", "quadrupole_coupling_size_MHz": 1.02, "highest_NQR_line_MHz": 0.547}, "U": {"Vzz_1e21_V_per_m2": null}, "Zr": {"Vzz_1e21_V_per_m2": -2.54, "asymmetry": 0.89, "isotope": "91Zr", "quadrupole_coupling_size_MHz": 10.8, "highest_NQR_line_MHz": 2.91}, "Se1": {"Vzz_1e21_V_per_m2": -5.19, "asymmetry": 0.35}, "Se2": {"Vzz_1e21_V_per_m2": 4.93, "asymmetry": 0.44}}}, "structure": {"cell": {"a": 7.943, "b": 8.685, "c": 11.562}, "sites": [["Na", "4e", 0, 0.25, 0.6428], ["U", "4a", 0, 0, 0], ["Zr", "4c", 0.25, 0.25, 0.25], ["Se", "8h", 0, 0.036, 0.2497], ["Se", "8i", 0.2399, 0.25, 0.0161]], "relaxed_in": "r²SCAN+rVV10", "starting_structure": "a calculated one from the Alexandria database"}, "ground_state": {"method": "r²SCAN+rVV10", "program": "dft", "energy_above_hull_meV_per_atom": 66, "magnetic_order": "ferromagnetic", "kind_of_order_is_decided_in_this_method": false}, "notes_on_the_results": {"notes": ["In 10²¹ V/m², Vzz comes out as −14.5 (asymmetry 0.22) at U. That isn't given as a value, since the f shell may be partly filled, and this calculation can't be relied on for which of its orbitals are filled.", "At Zr, Se1 and Se2, a coarser mesh of k-points may change the gradient by up to a quarter, or by 0.04 × 10²¹ V/m² where it is small.", "The gradients are those of the magnetic state, whose order, uneven filling of the orbitals or slight distortion can give a site a gradient or an asymmetry that the structure's symmetry forbids. Where it makes a site's atoms differ, the largest is given. Vzz runs from −2.54 to +2.50 at Zr and from +4.74 to +4.93 at Se2. An NQR line leaves out the hyperfine field of that order, which would split it.", "Where the asymmetry is near 1, Vzz's sign and axis say little.", "The remaining notes are on the crystal's structure and ground state.", "The magnetic order is undecided, since an order that lay near or below parallel spins in rougher runs has no final run on this structure.", "Spin–orbit coupling takes the ground state's density of states at the Fermi level from 0.25 to 0.30 per eV per atom."]}, "run_times": {"this_property": ["r²SCAN+rVV10 single point with electric field gradients, 2 runs (28 atoms, spin-polarised): 14 min (75 k-points) and 26 min (147 k-points) on 32 vCPUs (Intel Xeon)."]}}